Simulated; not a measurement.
{"formula": "NiFeV4O12", "space_group": "C2", "property": "magnetic ordering temperature, exchange couplings and magnons", "method": {"name": "r²SCAN+U (U = 2.4 eV on Ni, 2.5 eV on Fe and 1 eV on V) fit to collinear orders' energies, with a classical Monte Carlo", "program": "The DFT code and UppASD 6.0.2", "known_error": "On oxides and fluorides with a U it was mostly too low, and came within a quarter of the measured ordering temperature for 7 of 9 in our first test but only 1 of 11 in a second, where it gave 0.1 to 2 times the measured one, and it was far too high for a ferromagnetic iodide."}, "notes": ["These values belong to the calculated collinear order, which may well not be the real one, and another order would have others.", "The couplings are from the energies of collinear orders, with the relaxed crystal held. 15 runs were made, in cells of up to 36 atoms. The k-meshes have 18 to 36 points.", "The Curie–Weiss temperature is much rougher than an ordering temperature, and can have the wrong sign where couplings compete.", "A coupling's neighbours are the number of such pairs that an atom of its first site has, on average.", "With a U the couplings and magnons may still be too strong. Classical spins order too low, which can hide that in the temperature.", "The remaining notes are on the crystal's structure and ground state.", "In our tests on oxides, the gap in r²SCAN with a U missed measured ones by 0.5 eV on average, and was about as often too wide as too narrow.", "r²SCAN+U can choose the wrong magnetic order, or give one to a crystal that really has none."], "caution": "The crystal's structure or ground state is in some doubt; see the notes after the results.", "values": {"curie_temperature_K": 4.7, "mean_field_temperature_K": 8.7, "curie_weiss_temperature_K": 4.9, "model_keeps_the_order": true, "magnon_bandwidth_meV": 4.4, "spin_wave_stiffness_meV_Å2": 3.4, "exchange_stiffness_pJ_per_m": 0.03, "mean_spins_with_what_they_induce_μB": {"Ni": 2.0, "Fe": 4.0}, "chief_couplings": [{"pair": "Ni–Fe", "distance_Å": 3.26, "neighbours": 2, "J_meV": 0.87}, {"pair": "Ni–Fe", "distance_Å": 5.63, "neighbours": 2, "J_meV": 0.04}, {"pair": "Ni–Fe", "distance_Å": 7.21, "neighbours": 2, "J_meV": -0.02}, {"pair": "Fe–Fe", "distance_Å": 5.78, "neighbours": 2, "J_meV": -0.15}, {"pair": "Fe–Fe", "distance_Å": 6.69, "neighbours": 4, "J_meV": -0.04}, {"pair": "Ni–Ni", "distance_Å": 6.69, "neighbours": 4, "J_meV": 0.27}]}, "structure": {"cell": {"a": 9.927, "b": 8.966, "c": 5.78, "beta": 110.76}, "sites": [["Ni", "2a", 0, -0.0004, 0], ["Fe", "2b", 0, 0.1682, 0.5], ["V", "4c", 0.2022, 0.6761, 0.9904], ["V", "4c", 0.2038, 0.4942, 0.4945], ["O", "4c", 0.1143, 0.0039, 0.3844], ["O", "4c", 0.1168, 0.1648, 0.9008], ["O", "4c", 0.1368, 0.5935, 0.6939], ["O", "4c", 0.141, 0.5755, 0.1974], ["O", "4c", 0.1458, 0.8497, 0.9731], ["O", "4c", 0.1467, 0.3208, 0.4738]], "relaxed_in": "r²SCAN+U (U = 2.4 eV on Ni, 2.5 eV on Fe and 1 eV on V)", "starting_structure": "a calculated one from the Materials Project"}, "ground_state": {"method": "r²SCAN+U", "program": "dft", "energy_above_hull_meV_per_atom": 15, "magnetic_order": "ferromagnetic", "kind_of_order_is_decided_in_this_method": false}, "notes_on_the_results": {"notes": ["They are fitted to E = −Σ J e·e over pairs of unit vectors, so a positive J favours parallel spins. There are 7 couplings, out to 7.2 Å, which take in those of longer bonds. Of the couplings, 1 is too small to tell from none, and taken as none. The fit misses the energies by 0.01 meV per spin, where those energies span 2.2 meV per spin.", "All of one atom's couplings add up to: Ni +2.87, Fe +1.32 meV.", "In the model this order is stable against every small turn, so no spiral, canting or other order lies lower.", "The magnons are from linear spin-wave theory without anisotropy. Their stiffness is the geometric mean of three principal values that run from 2.6 to 4.4 meV Å².", "With the same couplings, quantum spins that all had one S would have mean-field and Curie–Weiss temperatures (S + 1)/S times as large as these classical ones. But the model's moments differ in size, and if the real spins do too, no such factor holds.", "The remaining notes are on the crystal's structure and ground state.", "The magnetic order is undecided, since the lowest states are too close to rank with confidence.", "The gap depends on the order: in r²SCAN+U and on the same k-points, another state, with opposed spins and no net moment, has a gap that is 0.06 eV wider."]}, "run_times": {"this_property": ["r²SCAN+U single point, 2 runs (18 atoms, 36 k-points, spin-polarised): 31 to 36 s each on 4 vCPUs (AMD EPYC).", "r²SCAN+U single point, 13 runs (36 atoms, spin-polarised): from 24 s (18 k-points) to 1.9 min (24 k-points) on 16 vCPUs (AMD EPYC), summing to 10 min.", "UppASD, classical Heisenberg Monte Carlo temperature scan with the model's ground state and spin waves (2 spins and 11 couplings per cell, supercells of some thousands of spins): 23 s on 16 vCPUs (AMD EPYC).", "Together these used 2.9 vCPU-hours."]}}